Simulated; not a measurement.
{"formula": "Li2SrOs2O7", "space_group": "I4/mmm", "property": "Bader charges", "method": {"name": "r²SCAN, with Bader's analysis of the density", "program": "our DFT code", "known_error": "In our tests on over 100 crystals, our DFT code's and VASP's mean charges of an element differed by 0.01 e in the median, and by about 0.3 e at most, in perchlorates, where our DFT code's match a calculation with all the electrons."}, "notes": ["Sites are numbered by element in the order of the structure's list, and are given only where an element's atoms differ by 0.05 e or more.", "A Bader charge is not an oxidation state: in a salt it's usually smaller, and in an alloy it also counts how the atoms share the space.", "Our own script averages the atoms' charges, and gives any maximum of the density on a bond between two like atoms of a non-metal or metalloid to those atoms.", "The values leave out spin–orbit coupling.", "The remaining notes are on the crystal's structure and ground state.", "With spin–orbit coupling a gap in r²SCAN is usually too narrow, so it needn't be nearer the real one than the gap without.", "The magnetic orders were compared without spin–orbit coupling, which is strong on Os, and can change which is lowest.", "r²SCAN can choose the wrong magnetic order, or give one to a crystal that really has none."], "caution": "The crystal's structure or ground state is in some doubt; see the notes after the results.", "values": {"mean_charges_e": {"Li": 0.9, "Sr": 1.64, "Os": 2.37, "O": -1.17}, "charges_of_unlike_sites_e": {"O1": -1.27, "O2": -1.2, "O3": -1.13}, "mean_basin_volumes_Å3": {"Li": 3.1, "Sr": 15.2, "Os": 10.6, "O": 13.0}}, "structure": {"cell": {"a": 3.859, "c": 17.935}, "sites": [["Li", "4d", 0, 0.5, 0.25], ["Sr", "2a", 0, 0, 0], ["Os", "4e", 0, 0, 0.3856], ["O", "2b", 0, 0, 0.5], ["O", "4e", 0, 0, 0.281], ["O", "8g", 0, 0.5, 0.108]], "relaxed_in": "r²SCAN", "starting_structure": "a calculated one, made by putting other elements into a structure from the Materials Project or the Crystallography Open Database and relaxing it with the learned potential PET-OMat"}, "ground_state": {"method": "r²SCAN", "program": "our DFT code", "energy_above_hull_meV_per_atom": 32, "magnetic_order": "antiferromagnetic"}, "notes_on_the_results": {"notes": ["The remaining notes are on the crystal's structure and ground state.", "Without a U, the gap in r²SCAN of a compound with moments on an open d shell can be several times too narrow."]}, "run_times": {"this_property": ["Our DFT code, r²SCAN single point with Bader charges (24 atoms, 189 k-points, spin-polarised): 32 s on 16 vCPUs (Intel Xeon)."]}}